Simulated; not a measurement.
{"formula": "MoOCl2", "space_group": "C2/m", "property": "relaxed structure and ground state", "method": {"name": "revPBE", "program": "dft", "in_general": "The crystal is relaxed with density functional theory in a plane-wave PAW code, using revPBE, a GGA functional, with spin. DFT starts from a learned potential's guess (PET-MAD or PET-OMat) where that lies near the starting structure, and from the starting structure too where the guess goes far. A few collinear magnetic orders are tried wherever a moment survives, and the relaxation keeps the starting symmetry unless such an order lowers it. All this is at 0 K, for perfectly ordered crystals, without zero-point energy, spin–orbit coupling, a Hubbard U or long-range dispersion forces."}, "caution": "Some of these results are doubtful; see the notes after them.", "structure": {"cell": {"a": 17.734, "b": 3.796, "c": 6.628, "beta": 106.89}, "sites": [["Mo", "4i", 0, 0, 0.2119], ["O", "4i", 0.5, 0, 0.2172], ["Cl", "4i", 0.0964, 0, 0.5749], ["Cl", "4i", 0.1154, 0, 0.0897]], "relaxed_in": "revPBE", "starting_structure": "a calculated one from the Open Quantum Materials Database", "before_relaxation": {"space_group": "C2/m", "cell": {"a": 13.663, "b": 3.795, "c": 6.541, "beta": 105.26}, "sites": [["Mo", "4i", 0, 0, 0.2125], ["O", "4i", 0.4999, 0, 0.2186], ["Cl", "4i", 0.1245, 0, 0.5682], ["Cl", "4i", 0.1484, 0, 0.0819]]}}, "values": {"volume_Å3_per_atom": 26.68, "density_g_per_cm3": 2.84, "formation_energy_eV_per_atom": -1.247, "band_gap_eV": 0.0, "magnetic_order": "none"}, "notes_on_the_results": {"notes": ["Relaxed MoOCl₂: space group C2/m, 8 atoms in the primitive cell, 26.68 Å³ per atom, 2.84 g/cm³", "Neighbours: Mo has 2 O at 1.90 Å (178° apart), 4 Cl (2 at 2.41 and 2 at 2.51 Å) and 1 Mo at 2.81 Å [MoO₂Cl₄ octahedron, angles 81 to 109°]. O has 2 Mo at 1.90 Å (178° apart). Cl1 has 2 Mo at 2.51 Å (99° apart). Cl2 has 2 Mo at 2.41 Å (71° apart).", "The strongest bonds, judged by their lengths, form layers, and the shortest contact between those is Cl–Cl at 5.30 Å.", "DFT ends in this structure from a learned potential's guess, which lay near the starting structure.", "Formation energy: −1.247 eV per atom, from bcc Mo (space group Im-3m), O₂ molecules and Cl₂ molecules.", "Magnetism: no moments.", "This is the lowest state found from seven collinear starts. On the structure relaxed from parallel spins, rougher runs with fewer k-points give the states these energies in meV per Mo: parallel, −1.7; no moments, 0. With each relaxed and with the full k-points, the lowest of them loses its moments.", "Band gap (revPBE): none, so it is a metal. The density of states at the Fermi level, averaged over about 0.1 eV, is 0.44 per eV per atom."], "on_the_method": {"caveats": ["Its layers, chains or molecules are all but unbound in this functional, so its volume probably depends on where the relaxation stopped."]}}, "run_times": {"this_calculation": ["The learned potential PET-MAD, first guess at the structure, which DFT may not use (8 atoms): 11 s on 4 vCPUs (AMD EPYC).", "revPBE single point, 9 runs: from 5 s (8 atoms, 96 k-points, light settings) to 90 s (8 atoms, 96 k-points, spin-polarised, light settings) on 4 vCPUs (Intel Xeon), summing to 3.4 min.", "revPBE single point, 4 runs (spin-polarised, light settings): from 11 s to 22 s (both of those: 16 atoms, 48 k-points) on 16 vCPUs, summing to 62 s.", "revPBE relaxation, unconverged (8 atoms, 240 k-points, spin-polarised, 30 steps): 2.4 min on 16 vCPUs (AMD EPYC).", "revPBE relaxation, 5 runs (8 atoms): from 48 s (480 k-points, 5 steps) to 97 s (480 k-points, spin-polarised, 5 steps) on 16 vCPUs, summing to 5.6 min.", "revPBE single point with band energies (8 atoms, 225 k-points, bands at 296 k-points): 7 s on 16 vCPUs (AMD EPYC).", "Together these used 2.7 vCPU-hours."]}}